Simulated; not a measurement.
{"formula": "Fe5Co2", "space_group": "R-3m", "property": "Bader charges", "method": {"name": "r²SCAN, with Bader's analysis of the density", "program": "our DFT code", "known_error": "In our tests on over 100 crystals, our DFT code's and VASP's mean charges of an element differed by 0.01 e in the median, and by about 0.3 e at most, in perchlorates, where our DFT code's match a calculation with all the electrons."}, "notes": ["Sites are numbered by element in the order of the structure's list, and are given only where an element's atoms differ by 0.05 e or more.", "A Bader charge is not an oxidation state: in a salt it's usually smaller, and in an alloy it also counts how the atoms share the space.", "Our own script averages the atoms' charges, and gives any maximum of the density on a bond between two like atoms of a non-metal or metalloid to those atoms.", "Electrons between the atoms, as in an electride, count as an atom's unless the density has a maximum there.", "The remaining notes are on the crystal's structure and ground state.", "r²SCAN can give a metal moments that are too large, or that the real one lacks, and can choose the wrong order."], "structure": {"cell": {"a": 4.011, "c": 17.337}, "sites": [["Fe", "3a", 0, 0, 0], ["Fe", "6c", 0, 0, 0.1447], ["Fe", "6c", 0, 0, 0.4271], ["Co", "6c", 0, 0, 0.2857]], "relaxed_in": "r²SCAN", "starting_structure": "a calculated one from the Alexandria database"}, "values": {"mean_charges_e": {"Fe": 0.11, "Co": -0.27}, "charges_of_unlike_sites_e": {"Fe1": 0.2, "Fe2": 0.02, "Fe3": 0.14}, "mean_basin_volumes_Å3": {"Fe": 11.3, "Co": 11.9}}, "ground_state": {"method": "r²SCAN", "program": "our DFT code", "energy_above_hull_meV_per_atom": 0, "magnetic_order": "ferromagnetic"}, "run_times": {"this_property": ["Our DFT code, r²SCAN single point with Bader charges (7 atoms, 1,323 k-points, spin-polarised): 77 s on 4 vCPUs (AMD EPYC)."]}}